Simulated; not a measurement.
{"formula": "RbCuPaTe4", "space_group": "P2_1/m", "property": "relaxed structure and formation energy", "method": {"name": "r²SCAN+rVV10", "program": "dft", "known_error": "On compounds of Pa to Cm in our tests, with or without rVV10, it missed over 50 measured formation enthalpies by 0.07 to 0.08 eV per atom and 147 volumes by 2.2% on average. Its competing phases and elements may have used any of our builds. Put on one zero, their energies agreed within 0.13 meV per atom in nine of ten, but about one magnetic run in fifty ended in another state."}, "notes": ["A learned potential took the relaxation's first steps, and DFT finished it. No distortion of lower symmetry was looked for, except any that an order of spins or orbitals brings, so the crystal may be unstable against one.", "The values with spin–orbit coupling rest on a further run, with no atom moved. All the others leave it out. With Pa to Cm we haven't tested the coupling's effect on the formation energy against measurement, and it can differ much between functionals and between programs.", "The hull is built from a list of measured and predicted phases of these elements, in the same method. Most of those were relaxed by a learned potential and then loosely by DFT, which in a few left the potential's cell as it was.", "In our tests the cohesive energies of 22 transition metals missed by 0.4 eV per atom on average, and a compound carries its elements' errors in proportion.", "In our tests the cohesive energies of Th to Cm missed by up to 1 eV per atom.", "The states at the Fermi level are averaged over about 0.1 eV.", "A label such as Te1 counts that element's sites, in the structure's order.", "The formation energy is relative to bcc Rb, fcc Cu, tetragonal Pa and trigonal Te.", "Our list of phases has no other structure of this formula, so none was compared.", "Few compounds of Pa have been made, so a missing competing phase is likelier than usual.", "Protactinium has no stable isotope, so this crystal is radioactive."], "structure": {"cell": {"a": 7.382, "b": 6.33, "c": 9.988, "beta": 108.88}, "sites": [["Rb", "2e", 0.2143, 0.25, 0.049], ["Cu", "2e", 0.7285, 0.25, 0.6672], ["Pa", "2e", 0.274, 0.25, 0.5616], ["Te", "2e", 0.5591, 0.25, 0.8493], ["Te", "2e", 0.565, 0.25, 0.4032], ["Te", "4f", 0.0163, 0.5064, 0.701]], "relaxed_in": "r²SCAN+rVV10", "before_relaxation": {"source": "a calculated one from the Alexandria database", "space_group": "P2_1/m", "cell": {"a": 7.516, "b": 6.304, "c": 10.346, "beta": 107.43}, "sites": [["Rb", "2e", 0.2298, 0.25, 0.0497], ["Cu", "2e", 0.7228, 0.25, 0.6616], ["Pa", "2e", 0.2738, 0.25, 0.5572], ["Te", "2e", 0.5434, 0.25, 0.8344], ["Te", "2e", 0.5698, 0.25, 0.4065], ["Te", "4f", 0.012, 0.5048, 0.695]]}}, "values": {"formation_energy_eV_per_atom": -0.847, "energy_above_hull_meV_per_atom": 9, "cohesive_energy_eV_per_atom": 3.97, "band_gap_eV": 0.0, "states_at_fermi_level_per_eV_per_atom": 0.16, "unenhanced_sommerfeld_coefficient_mJ_per_K2_per_mol_of_atoms": 0.39, "density_g_per_cm3": 6.7, "volume_Å3_per_atom": 31.54, "magnetic_order": "none", "formation_energy_with_spin_orbit_eV_per_atom": -0.857, "band_gap_with_spin_orbit_eV": 0.0, "states_at_fermi_level_with_spin_orbit_per_eV_per_atom": 0.25, "dimensions_of_bonding": 3, "is_polar": false, "nearest_neighbours_Å": {"Cu–Te": 2.52, "Pa–Te": 2.96, "Rb–Te": 3.57}, "neighbours": {"Rb": "8 Te at 3.57 to 3.78 Å", "Cu": "4 Te (2 at 2.52 and 2 at 2.61 Å) and 1 Pa at 3.18 Å [CuTe₄, with angles of 77, 103, 119 and 125°]", "Pa": "8 Te at 2.96 to 3.36 Å and 1 Cu at 3.18 Å", "Te1": "1 Cu at 2.52 Å, 1 Pa at 2.96 Å and 3 Rb (2 at 3.57 and 1 at 3.71 Å)", "Te2": "1 Cu at 2.52 Å, 3 Pa (1 at 3.05 and 2 at 3.36 Å) and 1 Rb at 3.65 Å", "Te3": "1 Cu at 2.61 Å, 1 Te at 3.08 Å, 2 Pa at 3.15 and 3.20 Å and 2 Rb at 3.68 and 3.78 Å"}, "lowest_mixture_of_other_formulas": [{"formula": "RbCuPaTe3", "space_group": "Cmcm", "share_of_atoms": 0.617, "formation_energy_eV_per_atom": -0.979, "structure_is_from": "OQMD"}, {"formula": "RbPaTe6", "space_group": "P2_1/c", "share_of_atoms": 0.32, "formation_energy_eV_per_atom": -0.77, "structure_is_by_analogy": true}, {"formula": "Cu7Te4", "space_group": "P-3m1", "share_of_atoms": 0.063, "formation_energy_eV_per_atom": -0.071, "structure_is_from": "OQMD"}], "energy_above_that_mixture_meV_per_atom": 9}, "notes_on_the_results": {"notes": ["Through its 4 Te, Cu shares edges with 4 Pa. Through its 8 Te, Pa shares edges with 4 Cu and 4 Pa, and corners with 2 Pa. That count leaves out Rb.", "No lower state came from starting with parallel or opposed spins. The first, coarse run had moments, which died in the relaxation.", "Its electrons could fill whole bands, but these overlap the next by at least 1.26 eV. DFT can miss strong correlation in the 5f bands of protactinium, so the real states at the Fermi level may be quite different."]}, "run_times": {"relaxation_and_ground_state": ["The learned potential PET-MAD, first guess at the structure, which DFT may not use (14 atoms): 14 s on 4 vCPUs (AMD EPYC).", "r²SCAN+rVV10 single point (14 atoms, 24 k-points, spin-polarised): 74 s on 4 vCPUs (Intel Xeon).", "r²SCAN+rVV10 single point, 11 runs: from 14 s (14 atoms, 80 k-points, light settings) to 1.7 min (28 atoms, 40 k-points, spin-polarised, light settings) on 16 vCPUs (Intel Xeon), summing to 6.6 min.", "r²SCAN+rVV10 relaxation, 2 runs (14 atoms, 90 k-points, spin-polarised, 7 steps): 54 to 77 s each on 16 vCPUs (Intel Xeon).", "r²SCAN+rVV10 single point (14 atoms, 72 k-points, spin-polarised, light settings): 69 s on 16 vCPUs (Intel Xeon).", "r²SCAN+rVV10 single point with band energies (14 atoms, 96 k-points, bands at 180 k-points): 26 s on 16 vCPUs (Intel Xeon).", "r²SCAN+rVV10 single point with density of states (14 atoms, 48 k-points, 384-point k-mesh for the density of states): 34 s on 16 vCPUs (Intel Xeon).", "r²SCAN+rVV10+SOC single point with density of states (14 atoms, 48 k-points, 384-point k-mesh for the density of states): 82 s on 16 vCPUs (Intel Xeon).", "Together these used 3.4 vCPU-hours."]}}